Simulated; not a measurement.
{"formula": "KCuPaS3", "space_group": "Cmcm", "property": "Bader charges", "method": {"name": "r²SCAN, with Bader's analysis of the density", "program": "our DFT code", "known_error": "In our tests on over 100 crystals, our DFT code's and VASP's mean charges of an element differed by 0.01 e in the median, and by about 0.3 e at most, in perchlorates, where our DFT code's match a calculation with all the electrons."}, "notes": ["A Bader charge is not an oxidation state: in a salt it's usually smaller, and in an alloy it also counts how the atoms share the space.", "Our own script averages the atoms' charges, and gives any maximum of the density on a bond between two like atoms of a non-metal or metalloid to those atoms.", "The values leave out spin–orbit coupling.", "The remaining notes are on the crystal's structure and ground state.", "Few compounds of Pa have been made, so a missing competing phase is likelier than usual.", "A partly filled 5f shell has several states in r²SCAN, and a calculation can end in one that is up to 0.1 eV per atom above the lowest, with another gap and another ranking of the magnetic orders.", "r²SCAN puts the filled 5f levels of protactinium too high and the empty ones too low, so the real gap may be much wider than r²SCAN's.", "With spin–orbit coupling a gap in r²SCAN is usually too narrow, so it needn't be nearer the real one than the gap without.", "r²SCAN can choose the wrong magnetic order, or give one to a crystal that really has none."], "caution": "The crystal's structure or ground state is in some doubt; see the notes after the results.", "values": {"mean_charges_e": {"K": 0.84, "Cu": 0.43, "Pa": 2.19, "S": -1.16}, "mean_basin_volumes_Å3": {"K": 21.4, "Cu": 13.6, "Pa": 19.9, "S": 30.5}}, "structure": {"cell": {"a": 4.031, "b": 13.91, "c": 10.442}, "sites": [["K", "4c", 0, 0.2566, 0.25], ["Cu", "4c", 0, 0.5325, 0.25], ["Pa", "4a", 0, 0, 0], ["S", "4c", 0, 0.9378, 0.25], ["S", "8f", 0, 0.3754, 0.5665]], "relaxed_in": "r²SCAN", "starting_structure": "a calculated one from the Open Quantum Materials Database"}, "ground_state": {"method": "r²SCAN", "program": "our DFT code", "energy_above_hull_meV_per_atom": 0, "magnetic_order": "antiferromagnetic"}, "notes_on_the_results": {"notes": ["The remaining notes are on the crystal's structure and ground state.", "The ground state's moments on protactinium are the spins alone, without the orbital moments that spin–orbit coupling brings. The real moments on protactinium, and their order, may be quite different, or they may vanish."]}, "run_times": {"this_property": ["Our DFT code, r²SCAN single point with Bader charges (24 atoms, 72 k-points, spin-polarised): 3.6 min on 16 vCPUs (Intel Xeon)."]}}